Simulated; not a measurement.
{"formula": "Ba2Bi2O5", "space_group": "P2_1/c", "property": "Seebeck coefficient against doping and temperature", "of": {"carriers": "electrons"}, "method": {"name": "Boltzmann equation at a constant relaxation time, on r²SCAN's bands with spin–orbit coupling", "program": "The DFT code and BoltzTraP2 26.3.1", "known_error": "In our only tests with gaps over 1 eV in r²SCAN, on three oxides and TiCoSb, whose gaps reach 2.2 eV, it fell short of all 14 measured coefficients, typically by a third."}, "notes": ["BoltzTraP2 interpolated the bands from 181 k-points that symmetry leaves distinct, and misses further points near the edges by about 1 meV.", "Each mass is that of one parabolic band with as many electrons and the same conductivity or Seebeck coefficient.", "The values without an axis are for grains of all orientations side by side. In so low a symmetry the axes are the conductivity's principal ones, which are found anew at each doping and temperature.", "While one sign of carrier conducts, the coefficient depends on how the relaxation time changes with energy, and not on its length. The second set of values has scattering in proportion to the density of states, which in doped crystals missed measurements by more, nearly always falling short, and sometimes had the wrong sign.", "The highest power factor is sought among the dopings of 10¹⁷ to 10²¹ per cm³ that give the coefficient the carriers' own sign, and leave the Fermi level within 0.5 eV of the gap.", "Doping only moves the Fermi level in the static crystal's bands, which is crude at 10²¹ per cm³. Phonon drag and polarons are left out, and whether the crystal can be so doped or so heated isn't calculated.", "The remaining notes are on the crystal's structure and ground state.", "With spin–orbit coupling a gap in r²SCAN is usually too narrow, so it needn't be nearer the real one than the gap without."], "structure": {"cell": {"a": 7.415, "b": 7.545, "c": 6.166, "beta": 100.36}, "sites": [["Ba", "4e", 0.3662, 0.0758, 0.2245], ["Bi", "4e", 0.1295, 0.6199, 0.2298], ["O", "2a", 0, 0, 0], ["O", "4e", 0.3091, 0.7316, 0.961], ["O", "4e", 0.3139, 0.0875, 0.7569]], "relaxed_in": "r²SCAN", "starting_structure": "a calculated one from the Materials Project"}, "values": {"net_doping_per_cm3": [1e+18, 1e+19, 1e+20, 1e+21], "seebeck_coefficient_microvolt_per_K": {"300 K": [-434, -242, -87, -21], "600 K": [-528, -332, -152, -39], "900 K": [-584, -386, -199, -58]}, "seebeck_coefficient_with_scattering_by_density_of_states_microvolt_per_K": {"300 K": [-381, -192, -51, 4], "600 K": [-470, -275, -100, 5], "900 K": [-521, -324, -138, -2]}, "seebeck_coefficient_by_axis_microvolt_per_K": {"best conducting": {"300 K": [-436, -244, -89, -28], "600 K": [-533, -336, -158, -53], "900 K": [-593, -396, -209, -75]}, "second": {"300 K": [-432, -239, -82, -22], "600 K": [-520, -323, -152, -32], "900 K": [-582, -385, -197, -45]}, "third": {"300 K": [-434, -241, -86, 3], "600 K": [-527, -331, -141, -3], "900 K": [-567, -370, -179, -15]}}, "conductivity_over_relaxation_time_1e18_per_ohm_m_s": {"300 K": [0.044, 0.43, 4.0, 25], "600 K": [0.04, 0.4, 3.8, 24], "900 K": [0.036, 0.36, 3.4, 22]}, "conductivity_over_relaxation_time_by_axis_1e18_per_ohm_m_s": {"best conducting": {"300 K": [0.061, 0.61, 5.7, 43], "600 K": [0.058, 0.57, 5.5, 41], "900 K": [0.054, 0.53, 5.1, 39]}, "second": {"300 K": [0.036, 0.36, 3.2, 20], "600 K": [0.032, 0.32, 3.0, 19], "900 K": [0.029, 0.28, 2.7, 17]}, "third": {"300 K": [0.035, 0.34, 3.2, 13], "600 K": [0.032, 0.32, 2.9, 12], "900 K": [0.027, 0.27, 2.5, 11]}}, "fermi_level_above_the_conduction_band_bottom_eV": {"300 K": [-0.06, 0.0, 0.11, 0.42], "600 K": [-0.19, -0.06, 0.09, 0.41], "900 K": [-0.34, -0.15, 0.05, 0.39]}, "conductivity_mass_in_electron_masses": {"300 K": [0.64, 0.65, 0.7, 1.1], "600 K": [0.7, 0.7, 0.75, 1.2], "900 K": [0.77, 0.78, 0.82, 1.3]}, "seebeck_mass_in_electron_masses": {"300 K": [0.63, 0.63, 0.65, 0.71], "600 K": [0.65, 0.65, 0.67, 0.66], "900 K": [0.67, 0.67, 0.68, 0.65]}, "highest_power_factor_over_relaxation_time_1e10_W_per_m_K2_s": {"300 K": 3.3, "600 K": 8.7, "900 K": 14}, "doping_at_that_power_factor_per_cm3": {"300 K": 4e+19, "600 K": 1e+20, "900 K": 2e+20}, "seebeck_coefficient_at_that_power_factor_microvolt_per_K": {"300 K": -137, "600 K": -139, "900 K": -152}, "gap_of_these_bands_eV": 2.21}, "ground_state": {"method": "r²SCAN", "program": "dft", "energy_above_hull_meV_per_atom": 0, "magnetic_order": "none"}, "notes_on_the_results": {"notes": ["The bands have a gap of 2.21 eV, against a gap of 2.33 eV without spin–orbit coupling.", "Within 0.3 eV of their bottom, the conduction bands have minima at the zone-boundary point k = (0.5, 0, 0) (one valley). Here k is in the reciprocal axes of the conventional cell. Valleys with a barrier of under 15 meV between them count as one.", "The remaining notes are on the crystal's structure and ground state.", "Without spin–orbit coupling, a wide gap in r²SCAN of an oxide of Bi is typically within about 10% of the measured edge of absorption."]}, "run_times": {"this_property": ["r²SCAN+SOC single point with band energies, 3 runs (18 atoms, 36 k-points): from 72 s (bands at 40 k-points) to 8.9 min (bands at 135 k-points) on 16 vCPUs (AMD EPYC), summing to 13 min.", "BoltzTraP2, band interpolation and Boltzmann transport (18 atoms, 9 bands, 181 irreducible k-points): 4 s on 4 vCPUs (Intel Xeon).", "BoltzTraP2, band interpolation and search for valleys (18 atoms, 9 bands, 181 irreducible k-points): 2 s on 4 vCPUs (Intel Xeon).", "Together these used 3.5 vCPU-hours."]}}